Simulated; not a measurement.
{"formula": "Ca2MgIr2Sn3", "space_group": "Cm", "property": "electric field gradients and quadrupole couplings", "method": {"name": "r²SCAN", "program": "dft", "known_error": "These runs use's own PAW data, which differ from the ground state's."}, "notes": ["The gradients are for atoms at rest. Vzz is the tensor's principal value of largest size. A coupling is the size of eQVzz/h, for the isotope's tabulated quadrupole moment Q (Stone, IAEA, INDC(NDS)-0833, 2021). A site's number counts its element's sites in the structure's order.", "Spin–orbit coupling is left out, which can move the gradients at and beside Ir and Sn. In our tests it moved some heavy elements' by next to nothing, and Bi's in Bi₂Se₃ by over half."], "caution": "Some of these results are doubtful; see the notes after them.", "values": {"sites": {"Ca1": {"Vzz_1e21_V_per_m2": -3.63, "asymmetry": 0.99, "isotope": "43Ca", "quadrupole_coupling_size_MHz": 3.59, "highest_NQR_line_MHz": 0.687}, "Ca2": {"Vzz_1e21_V_per_m2": -3.91, "asymmetry": 0.75, "isotope": "43Ca", "quadrupole_coupling_size_MHz": 3.86, "highest_NQR_line_MHz": 0.778}, "Mg": {"Vzz_1e21_V_per_m2": 1.91, "asymmetry": 0.26, "isotope": "25Mg", "quadrupole_coupling_size_MHz": 9.19, "highest_NQR_line_MHz": 2.72}, "Ir1": {"Vzz_1e21_V_per_m2": -11.1, "asymmetry": 0.71, "Vzz_axis": "along b", "isotope": "191Ir", "quadrupole_coupling_size_MHz": 218, "highest_NQR_line_MHz": 118}, "Ir2": {"Vzz_1e21_V_per_m2": 9.83, "asymmetry": 0.01, "Vzz_axis": "at 76° to its shortest bond (to Sn)", "isotope": "191Ir", "quadrupole_coupling_size_MHz": 194, "highest_NQR_line_MHz": 97.0}, "Sn1": {"Vzz_1e21_V_per_m2": 17.9, "asymmetry": 0.16}, "Sn2": {"Vzz_1e21_V_per_m2": 14.4, "asymmetry": 0.63}, "Sn3": {"Vzz_1e21_V_per_m2": 7.16, "asymmetry": 0.65}}}, "structure": {"cell": {"a": 10.621, "b": 4.377, "c": 7.647, "beta": 90.49}, "sites": [["Ca", "2a", 0, 0, 0], ["Ca", "2a", 0.1323, 0, 0.5022], ["Mg", "2a", 0.4094, 0, 0.3038], ["Ir", "2a", 0.2799, 0, 0.9929], ["Ir", "2a", 0.8539, 0, 0.5104], ["Sn", "2a", 0.4212, 0, 0.6962], ["Sn", "2a", 0.7132, 0, 0.8049], ["Sn", "2a", 0.722, 0, 0.2064]], "relaxed_in": "r²SCAN", "starting_structure": "a calculated one from the Open Quantum Materials Database"}, "ground_state": {"method": "r²SCAN", "program": "dft", "energy_above_hull_meV_per_atom": 0, "magnetic_order": "none"}, "notes_on_the_results": {"notes": ["By Löwdin's projections in the DFT code, Ir1's d orbitals hold 8.31 electrons, and dxy + dx²−y² − (dxz + dyz)/2 − dz² is +0.09, with z along the axis of Vzz; Ir2's d orbitals hold 8.40 electrons, and dxy + dx²−y² − (dxz + dyz)/2 − dz² is −0.04, with z along the axis of Vzz. These counts move charge from anions to cations, so they compare only between sites with like neighbours, and to about 0.03 electron. A positive imbalance makes Vzz more positive, but uneven p orbitals, which aren't counted, often outweigh it.", "The gradient at Ir1 and Ir2 is less sure than the known error says.", "At Ca1, Ca2, Mg, Sn1, Sn2 and Sn3, a coarser mesh of k-points may change the gradient by up to a quarter, or by 0.04 × 10²¹ V/m² where it is small.", "Where the asymmetry is near 1, Vzz's sign and axis say little."]}, "run_times": {"this_property": ["r²SCAN single point with electric field gradients (8 atoms, 2,240 k-points): 1.8 min on 16 vCPUs (Intel Xeon).", "r²SCAN single point with electric field gradients on a coarser k-mesh as a check (8 atoms, 1,080 k-points): 1.8 min on 4 vCPUs (Intel Xeon).", "r²SCAN single point (8 atoms, 540 k-points): 19 s on 16 vCPUs (AMD EPYC).", "Together these used 42 vCPU-minutes."]}}